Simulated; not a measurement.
{"formula": "FePt2Cu", "space_group": "I4/mmm", "property": "magnetocrystalline anisotropy and orbital moments", "method": {"name": "r²SCAN with spin–orbit coupling, in the projected form, by second variation, summed by tetrahedra", "program": "dft", "known_error": "On 20 ferromagnetic metals in our tests, given their measured structures and orders, it had the measured easy direction for 16 and the anisotropy constant within a factor of two for 10, but another order can reverse its sign. r²SCAN has no unique form for spins that can tilt. On 60 random magnets with small cells, in the DFT code but with smearing, older PAW data and coarser k-meshes, the spin–orbit part in its multicollinear form, which we trust less, differed from the projected form's by a median of 21%, and had the other sign for 6. In the projected form, second variation came within 10% of self-consistent runs for 56 of the 58 of those that had both."}, "notes": ["The anisotropy field is 2K/M, the magnetic hardness is √(K/μ₀M²), and the bound on the energy product is for a coercivity as large as that field.", "With so heavy an element, second variation can be a third off a self-consistent result.", "The anisotropy is for 0 K, and includes the dipolar energy. We haven't tested the orbital moments against measurements.", "The remaining notes are on the crystal's structure and ground state.", "r²SCAN can give a metal moments that are too large, or that the real one lacks, and can choose the wrong order."], "values": {"anisotropy_constant_MJ_per_m3": 0.69, "anisotropy_energy_meV_per_magnetic_atom": 0.24, "easy_axis": "c", "direction_is_clear_of_the_k_point_error": true, "anisotropy_field_T": 2.0, "magnetic_hardness_parameter": 1.09, "bound_on_the_energy_product_kJ_per_m3": 147, "spin_magnetisation_T": 0.86, "orbital_moments_μB": {"spins along c": {"Fe": 0.08, "Pt": 0.065, "Cu": -0.002}, "spins along [110]": {"Fe": 0.07, "Pt": 0.073, "Cu": -0.002}}}, "structure": {"cell": {"a": 3.933, "c": 7.08}, "sites": [["Fe", "2a", 0, 0, 0], ["Pt", "4d", 0, 0.5, 0.25], ["Cu", "2b", 0, 0, 0.5]], "relaxed_in": "r²SCAN", "starting_structure": "a calculated one from the Open Quantum Materials Database"}, "ground_state": {"method": "r²SCAN", "program": "dft", "energy_above_hull_meV_per_atom": 0, "magnetic_order": "ferromagnetic"}, "notes_on_the_results": {"notes": ["Spin–orbit coupling is added to the collinear state by second variation. In r²SCAN the spin moments within atomic spheres are Fe 3.44, Pt 0.34, Cu 0.05 μB. The magnetic atoms are taken to be those of Fe.", "The easy axis is c. Spins at right angles to it, along [110], cost 0.237 meV per magnetic atom more, so K = 0.69 MJ/m³, to within about 0.17 from the k-points and how they are summed.", "In meV per magnetic atom, the energy along [110] less that along c is made of +0.177 from spin–orbit coupling in second variation with smearing, +0.058 from removing the smearing and +0.003 from the dipolar fields between the atoms (without a sample's shape). Half the change in each element's spin–orbit energy is Fe −0.176, Pt +0.342, Cu −0.007. That splits what two elements cause together equally between them, and would add up to the first part if second order were exact.", "Orbital moments are means over a site's atoms, projected on orthogonalised (Löwdin) atomic orbitals, in second variation, and positive where parallel to the atom's spin.", "The dipolar part is summed over the spin density of the run without spin–orbit coupling. It leaves out each atom's field on itself, taking an atom to be all the points that lie nearest to it. With touching spheres as the atoms, it would be +0.002 meV per magnetic atom, in place of +0.003.", "In its projected form, r²SCAN sees the spin density only along the direction that is being tested, so a tilt of the spins away from that direction has no exchange field.", "The finest k-mesh has 23,328 points. The directions' energies are summed on it by tetrahedra, which have no smearing but converge more slowly with the k-mesh. The density, the spin and orbital moments and the elements' shares have a Gaussian smearing of 0.1 eV. The PAW data and the cutoff, of 627 eV, are the defaults of the DFT code."]}, "run_times": {"this_property": ["r²SCAN single point (4 atoms, 864 k-points, spin-polarised): 15 s on 4 vCPUs (Intel Xeon).", "NumPy and SciPy, dipolar sum over the spin density: 2 s on 4 vCPUs (Intel Xeon).", "r²SCAN single point with force-theorem magnetic anisotropy, continued from the converged state, 2 runs (4 atoms, 864 k-points, spin-polarised): 2.1 min (6,912-point k-mesh for the non-self-consistent bands) and 4.3 min (23,328-point k-mesh for the non-self-consistent bands) on 4 vCPUs (Intel Xeon).", "Together these used 27 vCPU-minutes."]}}